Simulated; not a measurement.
{"material": "P2₁/c La₂SiO₅(100) on Im-3m Nb(100)", "what": "A dielectric film's permittivity, and the inverse capacitance of its ideal interface, calculated in r²SCAN+rVV10", "check_against_measurements": "The interface capacitance from this method failed its check against measurements, so it is only an ideal, abrupt interface's and shouldn't be taken for a real device's. On six measured capacitors it did worse than guessing, being about 60 m²/F too low for two of amorphous Al₂O₃, for which sapphire stood in, and from 7 too low to 9 too high for the others. The permittivities were far better than guessing, but also missed the bars that were set beforehand: the static one through a few crystals with soft modes, and the electronic one narrowly.", "cell": {"method": "Both lattices are from r²SCAN+rVV10 in VASP, and the electrode is strained to fit the film. This is the pair's smallest fit, whose faces needn't be those that would grow. The learned potential PET-MAD, with D3's dispersion, relaxed 32 placings and chose the endings and how the two lie. r²SCAN+rVV10 in our DFT code then relaxed the stack to 0.01 eV/Å, within any symmetry that it nearly had, and with the electrode's last 3 Å held where that potential left it. The DFT runs have no spin. It wasn't searched for unstable modes, and nothing tests whether the two would react.", "film": {"bulk_lattice_lengths_A": [9.279, 7.502, 7.012], "atoms": 96, "thickness_between_outer_atoms_A": 24.4, "plane_at_the_interface_before_relaxing": "4 O and 2 La"}, "electrode": {"bulk_lattice_lengths_A": [3.294, 3.294, 3.294], "atoms": 30, "thickness_between_outer_atoms_A": 8.3, "plane_at_the_interface_before_relaxing": "5 Nb", "strain_in_the_plane": "+1.8% and −4.8%"}, "shortest_distance_across": "2.09 Å, from the electrode's Nb to the film's O"}, "with_frozen_ions": {"method": "r²SCAN+rVV10, with electrons and then holes drawn in by a charged sheet over the film. The ions are frozen.", "program": "our DFT code", "no_value": "The gate changed the filling of the film's own levels by more than our limit, which is 2% of the added carriers, with both electrons and holes. That says nothing of a real stack's leakage, since this functional's gaps are too narrow and the levels may belong to the film's cut faces."}, "bulk_crystal": {"method": "The dielectric response of the film's bulk crystal in r²SCAN+rVV10, along the film's normal, at 0 K and in a fixed cell", "program": "our DFT code", "known_error": "Against measurements, the electronic value was 5% too high on average (41 crystals). The static one was a median of 5% off (43), but up to 60% too high where a mode is soft, and over three times too high in rutile.", "pressure_at_this_lattice_GPa": 0.1, "static_permittivity": 13.4, "electronic_permittivity": 3.68}, "structure": {"about": "As relaxed above. The first 96 atoms are the film's.", "cell_in_the_plane_A": [[7.012, 0.0], [0.0, 7.502]], "symbols": "O O La La O O Si Si O O O O O O La La La La O O O O O O Si Si O O La La O O O O La La O O Si Si O O O O O O La La La La O O O O O O Si Si O O La La O O O O La La O O Si Si O O O O O O La La La La O O O O O O Si Si O O La La O O Nb Nb Nb Nb Nb Nb Nb Nb Nb Nb Nb Nb Nb Nb Nb Nb Nb Nb Nb Nb Nb Nb Nb Nb Nb Nb Nb Nb Nb Nb", "positions_A": "3.11 2.03 40.70; 6.62 1.65 40.70; 3.01 4.38 40.67; 6.52 6.80 40.67; 5.32 4.16 40.73; 1.82 7.03 40.73; 2.93 0.55 40.09; 6.43 3.13 40.09; 0.74 4.14 40.05; 4.25 7.04 40.05; 2.67 0.80 38.45; 6.18 2.89 38.45; 3.05 4.61 38.42; 6.56 6.58 38.42; 0.72 4.65 37.57; 4.23 6.53 37.57; 3.95 2.72 37.30; 0.45 0.97 37.30; 1.68 2.79 36.43; 5.19 0.89 36.43; 1.95 6.45 36.36; 5.45 4.74 36.36; 4.06 3.18 34.84; 0.55 0.50 34.84; 1.76 6.88 34.79; 5.26 4.31 34.79; 6.53 3.43 34.22; 3.02 0.25 34.22; 1.85 2.57 33.98; 5.36 1.11 33.98; 1.52 5.62 33.81; 5.03 5.56 33.81; 0.19 1.82 32.20; 3.70 1.85 32.20; 6.88 4.87 32.04; 3.37 6.31 32.04; 2.20 3.99 31.82; 5.71 7.19 31.81; -0.04 0.56 31.24; 3.47 3.12 31.24; 4.68 4.24 31.19; 1.17 6.94 31.19; 6.78 0.96 29.66; 3.27 2.72 29.66; 0.03 4.66 29.61; 3.53 6.51 29.61; 4.78 4.65 28.72; 1.27 6.53 28.71; 0.98 2.78 28.50; 4.48 0.90 28.50; 5.72 2.76 27.61; 2.21 0.91 27.61; 5.98 6.47 27.57; 2.48 4.70 27.56; 1.07 3.20 26.02; 4.57 0.48 26.03; 5.79 6.87 25.99; 2.29 4.30 25.98; 3.55 3.43 25.40; 0.04 0.24 25.41; 5.88 2.55 25.18; 2.37 1.11 25.17; 5.55 5.59 25.04; 2.08 5.58 25.03; 4.24 1.80 23.38; 0.73 1.84 23.38; 3.90 4.86 23.23; 0.39 6.29 23.25; 6.24 3.99 23.04; 2.72 7.18 22.98; 4.02 0.53 22.43; 0.49 3.13 22.45; 1.71 4.23 22.41; 5.21 6.90 22.40; 3.85 0.92 20.85; 0.28 2.75 20.87; 4.06 4.67 20.77; 0.52 6.47 20.84; 1.78 4.66 19.88; 5.32 6.49 19.88; 5.02 2.77 19.71; 1.53 0.88 19.83; 2.65 2.71 18.89; 6.33 0.88 18.94; 2.85 6.61 18.63; 6.61 4.66 18.69; 5.03 3.21 17.35; 1.50 0.17 16.53; 2.84 6.81 16.98; 6.26 4.28 17.12; 0.39 3.33 16.41; 3.99 0.42 16.61; 2.81 2.75 16.45; 6.27 0.95 16.54; 2.87 5.32 16.33; 5.97 5.67 16.35; 3.64 6.80 6.00; 4.34 1.55 7.52; 3.65 6.80 9.17; 4.35 1.58 10.94; 3.62 6.78 12.45; 4.29 1.06 14.16; 5.04 3.80 6.00; 5.74 6.05 7.52; 5.05 3.79 9.18; 5.76 6.04 10.90; 5.00 3.76 12.70; 5.72 5.92 14.29; 0.84 5.30 6.00; 1.54 0.05 7.52; 0.83 5.30 9.17; 1.51 0.07 10.88; 0.79 5.32 12.50; 1.48 0.09 14.19; 2.24 2.29 6.00; 2.94 4.55 7.52; 2.24 2.31 9.17; 2.95 4.53 10.91; 2.27 2.33 12.64; 2.84 4.96 14.18; 6.44 0.79 6.00; 0.14 3.05 7.52; 6.45 0.81 9.18; 0.14 3.05 10.94; 6.45 0.81 12.60; 0.22 3.15 14.11"}, "run_times": ["structure search with the learned potential PET-MAD and D3 (126 atoms): 339 s on 16 vCPUs (AMD EPYC).", "r²SCAN+rVV10 relaxation of the stack in our DFT code (126 atoms): 1,782 s on 16 vCPUs (AMD EPYC).", "r²SCAN+rVV10 gating of the stack with frozen ions in our DFT code, 2 runs (126 atoms): 589 to 691 s each on 32 vCPUs (AMD EPYC).", "r²SCAN+rVV10 dielectric response of the bulk crystal in our DFT code (32 atoms): 319 s on 16 vCPUs (AMD EPYC)."]}